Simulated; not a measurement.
{"formula": "Nd2Co2Al", "space_group": "Immm", "property": "Bader charges", "method": {"name": "r²SCAN, with Bader's analysis of the density", "program": "our DFT code", "known_error": "In our tests on ten compounds of lanthanides with 4f in the core, our DFT code's charge on the lanthanide was 0.03 to 0.08 e higher than VASP's, and no other element's differed by more."}, "notes": ["A Bader charge is not an oxidation state: in a salt it's usually smaller, and in an alloy it also counts how the atoms share the space.", "Our own script averages the atoms' charges, and gives any maximum of the density on a bond between two like atoms of a non-metal or metalloid to those atoms.", "Electrons between the atoms, as in an electride, count as an atom's unless the density has a maximum there.", "The remaining notes are on the crystal's structure and ground state.", "Nd is calculated as trivalent, with its 4f electrons held in the core, so their moment and levels are left out. Its PAW file is pslibrary's, regenerated with an added f projector that was set by agreement with VASP.", "r²SCAN puts the magnetic metals Cr, Fe and Co too low in energy beside many of their compounds, so one that has been made can seem unstable, most of all where that element is among its competing phases.", "r²SCAN can give a metal moments that are too large, or that the real one lacks, and can choose the wrong order."], "values": {"mean_charges_e": {"Nd": 1.21, "Co": -1.3, "Al": 0.2}, "mean_basin_volumes_Å3": {"Nd": 21.5, "Co": 21.1, "Al": 17.4}}, "structure": {"cell": {"a": 4.292, "b": 5.156, "c": 9.285}, "sites": [["Nd", "4i", 0, 0, 0.3069], ["Co", "4g", 0, 0.2666, 0], ["Al", "2b", 0, 0.5, 0.5]], "relaxed_in": "r²SCAN", "starting_structure": "a calculated one from the Materials Project"}, "ground_state": {"method": "r²SCAN", "program": "our DFT code", "energy_above_hull_meV_per_atom": 76, "magnetic_order_without_4f_moments": "ferromagnetic"}, "repeats": [{"of": "Bader's analysis", "report": ["The program critic2 divided VASP's r²SCAN density of our DFT code's structure among the atoms by Bader's method.", "Bader charges, in e, as each element's mean: Nd +1.17, Co −1.29 and Al +0.24.", "The f projector that our DFT code uses for Nd was set by agreement with VASP, so the two codes aren't wholly independent here."]}], "run_times": {"this_property": ["Our DFT code, r²SCAN single point with Bader charges (5 atoms, 864 k-points, spin-polarised): 74 s on 4 vCPUs (AMD EPYC)."]}}